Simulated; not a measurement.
{"formula": "Cu2NiO2", "space_group": "C2/c", "property": "dielectric response", "method": {"name": "r²SCAN+U (U = 2.4 eV on Ni) finite displacements for the vibrations and the Born charges, by forces and Berry phases, and PBEsol+U (U = 6.2 eV on Ni) perturbation theory for the electronic permittivity, at 0 K, in its magnetic order", "program": "dft", "known_error": "In our tests on magnetic insulators, nearly all with a U, PBEsol's electronic permittivity on its own structures was typically 17% above the measured one (17 crystals, whose mean errors ran from 5 to 40%), and in CrN, where it stood in as it does here, both permittivities were about 35% above those of one measured film."}, "notes": ["The indices and the reflectance, at normal incidence, hold well below the gap and above the vibrations, and the polarisability is by Clausius and Mossotti's relation. A single permittivity is a mean over directions, and the single index and the reflectance follow from the mean electronic permittivity. The principal indices are listed lowest first, and the birefringence is their spread.", "Tensors have x along a and y in the plane of a and b, and a Born tensor is that of the atom at its site's listed position, with a row for each direction of the field. An element's sites are numbered in the structure's order.", "The listed frequencies are harmonic, at Γ and transverse, with each degenerate set given once. Stability away from Γ wasn't calculated.", "The remaining notes are on the crystal's structure and ground state.", "r²SCAN binds monovalent Cu in oxides too weakly against divalent Cu and the metal, by about 0.1 eV for each Cu atom in our test against measurement. So it makes Cu₂O unstable against CuO and Cu, though the real one is stable.", "In our tests on oxides of divalent Mn or Ni, the gap in r²SCAN with a U was mostly too narrow, by up to 1.8 eV.", "r²SCAN+U can choose the wrong magnetic order, or give one to a crystal that really has none."], "caution": "Some of these results are doubtful; see the notes after them.", "values": {"static_permittivity": 10.5, "electronic_permittivity": 8.34, "ionic_permittivity": 2.16, "refractive_index": 2.89, "principal_refractive_indices": [2.832, 2.86, 2.97], "birefringence": 0.139, "reflectance_below_the_gap": 0.236, "electronic_polarisability_Å3_per_formula_unit": 10.6, "static_permittivity_tensor": [[11.4, 0, -0.7], [0, 9.61, 0], [-0.7, 0, 10.5]], "electronic_permittivity_tensor": [[8.66, 0, -0.28], [0, 8.02, 0], [-0.28, 0, 8.34]], "born_charges_e": [{"site": "Cu1", "mean": 0.77, "tensor": [[1.07, 0.47, 0.3], [0.54, 0.28, 0.17], [0.22, 0.13, 0.95]]}, {"site": "Cu2", "mean": 0.72, "tensor": [[0.31, 0.23, 0], [0.36, 1.16, -0.57], [0.05, -0.39, 0.68]]}, {"site": "Ni", "mean": 2.2, "tensor": [[2.22, 0, -0.28], [0, 1.63, 0], [-0.27, 0, 2.76]]}, {"site": "O", "mean": -1.84, "tensor": [[-1.8, -0.24, -0.01], [-0.28, -1.53, 0.15], [0, 0.22, -2.2]]}], "infrared_active_frequencies_cm-1": [73, 94, 102, 111, 127, 134, 140, 146, 155, 161, 245, 309, 429, 449, 593, 593, 628, 635], "permittivity_that_each_adds": [0.07, 0.04, 0.02, 0.1, 0.01, 0.02, 0.18, 0.07, 0.07, 0.03, 0.05, 0.15, 0.39, 0.16, 0.07, 0.23, 0.41, 0.1], "other_optical_frequencies_cm-1": [147, 168, 283, 359, 392, 495, 520, 613, 621], "highest_polar_longitudinal_frequency_cm-1": 676}, "structure": {"cell": {"a": 7.526, "b": 8.29, "c": 5.3, "beta": 130.69}, "sites": [["Cu", "4a", 0, 0, 0], ["Cu", "4c", 0.25, 0.25, 0], ["Ni", "4e", 0, 0.4294, 0.25], ["O", "8f", 0.1989, 0.4183, 0.7332]], "relaxed_in": "r²SCAN+U (U = 2.4 eV on Ni)", "starting_structure": "a calculated one from the Alexandria database"}, "ground_state": {"method": "r²SCAN+U", "program": "dft", "energy_above_hull_meV_per_atom": 168, "magnetic_order": "antiferromagnetic"}, "notes_on_the_results": {"notes": ["Perturbation theory here doesn't take r²SCAN with spin, so the electronic permittivity is PBEsol+U's, on the same structure. HSE06 gave no electronic permittivity. The response to a field didn't converge with the k-points of our usual mesh, and no finer one was run. So PBEsol stood in for HSE06, with a U of 6.2 eV on Ni. In our tests PBEsol+U's value was 8 to 34% above HSE06's in seven magnets, and 81% in one with a narrow gap, so it doesn't compare well with another crystal's in HSE06.", "Of the 2.16 that the ions add to the mean permittivity, 0.41 comes from the vibration at 628 cm⁻¹ (kinetic energy 78% O and 17% Cu), 0.39 from that at 429 cm⁻¹ (74% O and 20% Ni) and 0.23 from that at 593 cm⁻¹ (75% O and 25% Cu). The lowest vibration that adds 0.1 or more is at 111 cm⁻¹ (96% Cu), and adds 0.10. The polar vibrations' mean frequency, weighted by what each adds and taken over inverse squares, is 229 cm⁻¹. That leaves out those under 94 cm⁻¹, which together add only 0.07.", "The lowest optical vibration's kinetic energy is 85% Cu, and the highest one's 82% O and 18% Cu.", "With so narrow a gap the electronic permittivity can be far off.", "The structure's symmetry forbids piezoelectricity.", "For comparison, the crystal was relaxed again and calculated wholly in PBEsol, with a U of 6.2 eV on Ni. Its volume there is 1.5% smaller. That gives a mean electronic permittivity of 8.54 and a static one of 10.9, with the lowest vibration at 71 cm⁻¹. That relaxation, and any run in PBEsol with phonons or Berry phases, count in this record's times, but not in its values.", "The remaining notes are on the crystal's structure and ground state.", "Another structure of this formula, one built by analogy with a form of Ag₂NiO₂, in space group R-3m, lies 8 meV per atom below the crystal."]}, "run_times": {"this_property": ["r²SCAN+U finite-difference Γ-point phonons with their ground state (20 atoms, 90 k-points, spin-polarised): 51 min on 16 vCPUs (Intel Xeon).", "r²SCAN+U single point with Berry-phase polarisation, 14 runs (20 atoms, 245 k-points, spin-polarised): 4.6 to 11 min each on 16 vCPUs, summing to 93 min.", "r²SCAN+U single point with Berry-phase polarisation, 2 runs (20 atoms, 245 k-points, spin-polarised): 55 to 58 s each on one H100 GPU.", "HSE06 single point (20 atoms, 36 k-points, spin-polarised): 1.7 min on 16 vCPUs (AMD EPYC).", "HSE06 DFPT permittivity and Born charges with their ground state (20 atoms, 36 k-points, spin-polarised): 79 min on 32 vCPUs (Intel Xeon).", "PBEsol+U single point, 4 runs (20 atoms, spin-polarised): from 22 s (36 k-points) to 55 s (192 k-points) on 4 vCPUs, summing to 2.8 min.", "PBEsol+U single point with band energies (20 atoms, 150 k-points, bands at 173 k-points, spin-polarised): 4 s on one H100 GPU.", "PBEsol+U single point with band energies, 4 runs (20 atoms, 150 k-points, spin-polarised): from 66 s (bands at 19 k-points) to 1.8 min (bands at 9 k-points) on 4 vCPUs (Intel Xeon), summing to 6.2 min.", "PBEsol+U single point with band energies (20 atoms, 150 k-points, bands at 174 k-points, spin-polarised): 46 s on 16 vCPUs (Intel Xeon).", "PBEsol+U DFPT permittivity and Born charges with their ground state (20 atoms, 150 k-points, 600-point k-mesh for the field's response in a reduced basis, spin-polarised): 10 min on 32 vCPUs (AMD EPYC).", "PBEsol+U relaxation (20 atoms, 72 k-points, spin-polarised, 6 steps): 65 s on 4 vCPUs (Intel Xeon Gold 6455B).", "PBEsol+U DFPT Γ-point phonons, permittivity and Born charges with their ground state (20 atoms, 150 k-points, 600-point k-mesh for the field's response in a reduced basis, spin-polarised): 23 min on one H100 GPU.", "Together these used 87 vCPU-hours and 25 min of an H100."]}}